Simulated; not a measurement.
{"what": "Modifying a surface, as before an etch: O replaced by S, on bare monoclinic WO₃(001)", "coverage": "4 exchanges in the cell, which is 3.7 per nm², or 2 for each (1×1) cell of the unreconstructed face", "series": "The coverage changes, through 1, 2, 3, 4 and 6 in the cell.", "method": "Plane-wave PAW DFT in our DFT code, with a smooth cutoff centred on 570 eV, a Γ-centred 2×2 mesh, a dipole correction, and Gaussian smearing of 0.02 eV, extrapolated to zero. Slabs and gases were relaxed in r²SCAN+rVV10. RPBE, rev-vdW-DF2 and HSE06 are single points on the r²SCAN+rVV10 structures and lattice, and of those only rev-vdW-DF2 has dispersion. The cell keeps the untreated lattice, so a modified layer can be strained. Energies have no zero-point, thermal or spin–orbit terms, and none is a barrier. Each slab's energy had a search for lower electronic states, spin-polarised ones included (a lighter one in HSE06). Each gas is the lowest of a few shapes, in each functional's own lowest spin, which needn't be the measured ground state.", "starting_surface": "W₃₂O₉₆, over 108.5 Å². The slab was cut from the bulk crystal, with 4 layers of octahedra, of which the lowest 2 are held. Half of the outer W keep their upright O. Its back is bare and relaxed. The crystal's relaxed lattice is up to 2.5% from the measured one (Acta Cryst. B 25, 1420), and the slab's W planes lie 3 to 4% further apart than in that relaxed crystal.", "search": "Basin hopping with short anneals, on the learned potentials PET-MAD-XS and PET-MAD-S (1.6), which have no spin, tried 5,163 structures, with the added atoms on the surface, in its bonds and beneath it. The surface's own atoms could move, but none was added or lost beyond the exchange, which fixes only the net composition. A structure didn't count if a molecule had come off, if two like added atoms had bonded, if one lay among the held atoms, or if it stood over 6 Å above the starting top. DFT calculated 10 of them and relaxed 2, with PET-MAD-S choosing the optimiser's steps. The lowest in this cell needn't be the real surface's form, nor one that it can reach.", "known_errors": "This surface's values haven't been checked against measurements. On elemental metals, r²SCAN+rVV10 overbound 14 measured adatoms by a mean 12% of their bonds (0.41 eV), and RPBE erred by 5%. Against nine measured enthalpies of reactions among main-group gases, the bare electronic energies were off by a mean 2% (0.16 eV) in r²SCAN+rVV10, 8% in RPBE, 5% in rev-vdW-DF2 and 2% in HSE06. Against four of tungsten's fluorides, which also lack spin–orbit coupling, r²SCAN+rVV10 overbound by a mean 7% (0.9 eV). Removal energies haven't been checked against measurements, and aren't etch rates. They can jump by several eV between coverages, with how well the hole heals. Of about 1,600 whose remaining atoms another calculation also reached, a fifth were over 10% lower with the rest in its lowest known form. RPBE's removal energies can be far below the others'. In one test each on Si, TiN and HfO₂, relaxing the slabs in RPBE at its own volume raised them by 1, 5 and 19% (up to 0.65 eV), which closed under a fifth of that difference. A second search, twice as hard and from another seed, ended over 0.05 eV a cell above or below the first in 3 of 78 plain overlayers, and in 33 of 76 rebuilt layers. Those 33 differed by a median 3% of the mean reaction energy (0.04 eV), and four by over 10%. On the same structures and one k-point, VASP differed from our DFT code by a mean 0.7% in both 173 reaction energies (0.01 eV) and 100 removal energies (0.03 eV).", "lowest_structure_in_r²SCAN+rVV10": "The added atoms lie on the surface, and break none of its back bonds.", "reaction_energies_eV (negative is downhill)": [{"reaction": "O(surface) + H₂S(g) → S(surface) + H₂O(g)", "mean_from_the_starting_surface": {"r²SCAN+rVV10": 0.12, "RPBE": 0.21, "rev-vdW-DF2": 0.09, "HSE06": 0.14}, "methods_on_its_sign": "they agree", "mean_from_3_to_4_in_the_cell": {"r²SCAN+rVV10": 0.12, "RPBE": 0.22, "rev-vdW-DF2": 0.09, "HSE06": 0.14}}, {"reaction": "O(surface) + 1/2 S₂(g) → S(surface) + 1/2 O₂(g)", "mean_from_the_starting_surface": {"r²SCAN+rVV10": 1.79, "RPBE": 1.8, "rev-vdW-DF2": 1.74, "HSE06": 1.81}, "methods_on_its_sign": "they agree"}], "the_modified_layer": {"about": "All in r²SCAN+rVV10, as means over each group. For the surface's own atoms, two numbers are the values before and after the modification. Bonds are judged by distance. A back bond joins two of the starting surface's atoms, other than H and terminal groups, and counts as broken once it's 25% longer or another atom has gone into it. ICOHP (more negative for a stronger covalent bond, and not a bond energy) and the bond order ICOBI come from our DFT code's own, still provisional projection, and compare only between bonds of the same elements. Bader's charges are left out where their basins are in doubt. Löwdin's depend on the projection, and show only trends.", "added_atoms": [{"atoms": "4 S, bonded to 1 W", "height_over_those_Å": 2.08, "Bader_charge_e": -0.51, "Löwdin_charge_e": -0.17, "S–W": {"length_Å": 2.121, "ICOHP_eV": -8.45, "ICOBI": 2.0}}], "lowest_and_highest_added_atom_over_the_starting_top_Å": [0.43, 0.44], "mean_distance_to_the_nearest_like_added_atom_Å": {"S": 4.81}, "the_surface's_atoms": [{"atoms": "4 W, bonded to 1 S of the added atoms", "rise_Å": 0.02, "Bader_charge_e": [3.12, 2.8], "change_of_Löwdin_charge_e": -0.29, "back_bonds_an_atom": {"before": 5.0, "kept": 5.0}, "kept_back_bonds": {"to": "O", "length_Å": [2.008, 2.009], "ICOHP_eV": [-5.45, -5.48], "ICOBI": [0.652, 0.666]}}], "broken_back_bonds_in_the_cell": 0}, "levels_eV": {"about": "The edges are the highest filled and lowest empty levels on the mesh, from the vacuum over the top face. The whole slab's are often states of its untreated back, so the upper half's take only levels with a third or more of their weight above about the starting slab's middle, and can jump by 1 eV or more as a level crosses that share. They are a thin slab's, which may be surface states, and aren't the bulk's ionisation energy or electron affinity.", "edges": {"r²SCAN+rVV10": {"before": {"whole_slab": [-8.25, -6.91], "upper_half": [-8.25, -6.83]}, "after": {"whole_slab": [-7.33, -6.14], "upper_half": [-7.33, -6.08]}}, "HSE06": {"before": {"whole_slab": [-9.0, -6.79], "upper_half": [-9.0, -6.71]}, "after": {"whole_slab": [-7.77, -5.91], "upper_half": [-7.77, -5.87]}}}, "rise_of_the_vacuum_level_over_the_held_atoms'_potential": {"r²SCAN+rVV10": -0.77, "RPBE": -0.67, "rev-vdW-DF2": -0.8, "HSE06": -0.88}}, "other_structures": {"others_that_r²SCAN+rVV10_relaxed_to_within_0.01_to_0.2_eV_a_cell": 0, "some_with_other_sites_or_bonds (which needn't be the next lowest)": [{"r²SCAN+rVV10_energy_above_this_one_eV_a_cell": 1.08, "added_atoms": "3 S bonded to 1 W; 1 S bonded to 2 W, with at least one of those over 0.6 Å above it. Broken bonds of the surface's own: 0."}]}, "structure": {"about": "Relaxed in r²SCAN+rVV10, in Cartesian Å, and without its 96 deepest atoms.", "cell": [[10.416, 0.0, 0.0], [-0.042, 10.416, 0.0], [0.0, 0.0, 35.0]], "added": ["S 6.40 8.68 18.29", "S 1.21 3.47 18.29", "S 6.81 3.05 18.27", "S 1.58 8.26 18.27"], "others": ["W 1.60 3.59 16.20", "W 6.79 8.80 16.20", "W 6.90 3.49 16.20", "W 1.67 8.70 16.20", "O 8.10 4.92 16.16", "O 2.87 10.13 16.16", "O 2.84 4.97 16.13", "O 8.03 10.18 16.13", "O 0.18 9.93 16.05", "O 5.41 4.73 16.05", "O 8.21 7.50 16.05", "O 3.03 2.29 16.05", "O 0.19 4.75 15.67", "O 5.37 9.96 15.67", "O 8.25 2.27 15.66", "O 3.03 7.48 15.66", "O 0.43 2.10 15.60", "O 5.62 7.31 15.60", "O 0.37 7.34 15.56", "O 5.60 2.13 15.56", "W 9.37 6.18 15.42", "W 4.19 0.97 15.42", "W 4.28 6.07 15.42", "W 9.51 0.86 15.42", "O 1.66 9.10 13.88", "O 6.89 3.89 13.88", "O 1.96 3.61 13.87", "O 7.15 8.82 13.87"]}, "run_times": ["r²SCAN+rVV10 relaxation of the starting surface in our DFT code, with other functionals' single points (128 atoms): 674 s on 16 vCPUs (AMD EPYC).", "r²SCAN+rVV10 relaxations of a gas in our DFT code, with other functionals' single points, 4 runs (2 to 3 atoms): 143 to 800 s each on 8 vCPUs (AMD EPYC).", "relaxations with the treatment undone, on the learned potential PET-MAD-S (1.6): 202 s on 16 vCPUs (Intel Xeon 6975P-C).", "HSE06 single points in our DFT code, from r²SCAN+rVV10's states, 2 runs (128 atoms): 51 to 61 s each on one H100.", "basin hopping on the learned potentials PET-MAD-XS and PET-MAD-S (1.6), 2 runs (128 atoms): 1,263 to 1,378 s each on 16 vCPUs (Intel Xeon).", "r²SCAN+rVV10 relaxations of a coverage's candidates in our DFT code, with other functionals' single points (128 atoms): 3,676 s on 16 vCPUs (Intel Xeon 6975P-C)."]}